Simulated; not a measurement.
{"formula": "Al2Mo3O12", "space_group": "Pbcn", "property": "Bader charges", "method": {"name": "r²SCAN, with Bader's analysis of the density", "program": "our DFT code", "known_error": "In our tests on over 100 crystals, our DFT code's and VASP's mean charges of an element differed by 0.01 e in the median, and by about 0.3 e at most, in perchlorates, where our DFT code's match a calculation with all the electrons."}, "notes": ["A Bader charge is not an oxidation state: in a salt it's usually smaller, and in an alloy it also counts how the atoms share the space.", "Our own script averages the atoms' charges, and gives any maximum of the density on a bond between two like atoms of a non-metal or metalloid to those atoms.", "The remaining notes are on the crystal's structure and ground state.", "In a wide-gap oxide of Ti, V, Nb, Ta, Mo or W, the gap in r²SCAN is typically 0 to 15% below the measured edge of absorption, by our tests."], "values": {"mean_charges_e": {"Al": 2.62, "Mo": 2.8, "O": -1.14}, "mean_basin_volumes_Å3": {"Al": 3.2, "Mo": 11.3, "O": 17.2}}, "structure": {"cell": {"a": 12.54, "b": 9.047, "c": 9.129}, "sites": [["Al", "8d", 0.1195, 0.2502, 0.0356], ["Mo", "4c", 0, 0.5242, 0.25], ["Mo", "8d", 0.1452, 0.1019, 0.3799], ["O", "8d", 0.0207, 0.1795, 0.4239], ["O", "8d", 0.0628, 0.3652, 0.8826], ["O", "8d", 0.0965, 0.4101, 0.1667], ["O", "8d", 0.1401, 0.0907, 0.9069], ["O", "8d", 0.1723, 0.1365, 0.1935], ["O", "8d", 0.2439, 0.1802, 0.4929]], "relaxed_in": "r²SCAN", "starting_structure": "a calculated one from the Materials Project"}, "ground_state": {"method": "r²SCAN", "program": "our DFT code", "energy_above_hull_meV_per_atom": 0, "magnetic_order": "none"}, "notes_on_the_results": {"notes": ["The basins leave out 5% of the cell, where the density is under 0.001 electrons per bohr³."]}, "run_times": {"this_property": ["Our DFT code, r²SCAN single point with Bader charges (68 atoms, 36 k-points): 42 s on 16 vCPUs (Intel Xeon)."]}}